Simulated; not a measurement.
{"formula": "CsK2IrO4", "space_group": "I4/mmm", "property": "orbital make-up of the electronic states", "method": {"name": "r²SCAN, with Löwdin's projections of the states", "program": "our DFT code", "known_error": "In our tests on 61 crystals, our DFT code and VASP agreed within 0.05 eV on a centre and 1 point on a share nine times in ten, but another choice of orbitals often changes a share by 10 to 60% of itself, and typically moves a centre by 0.1 eV, or by 0.3 for an early metal's d and 0.7 for a metal's p."}, "notes": ["Our DFT code projects the states on free atoms' orbitals, made orthogonal by Löwdin's method, and our own script averages over energy, so counts and shares are approximate.", "A shell's centre is the mean energy of the middle 80% of its filled states, over all its element's atoms, and its marks are the means around their 10% and 90% points. Its count includes its share of the bonds, so a formally empty shell has one too.", "What a shell has below the lowest energy that is counted, as in the 2s bands of N, O and F, is left out, so its count can be short.", "Energies are from the valence-band top, and states are counted down to −12 eV, or −17 for Cs 5p and K 3p. A shell may have gaps between its marks, so its centre is a mean and needn't be a level. Weight in a distant band can pull a mark far out, and the centre too.", "The shares of the highest filled and the lowest empty state are means over any states that are degenerate with them. Those within 0.3 eV can differ, since a flatter band nearby can outweigh that state.", "The rest of the states lies in shells that aren't named, such as most elements' outer s, or in no orbital, as between the atoms. Most metals' empty p shells aren't projected on, so their neighbours' counts and shares take in part of that weight.", "The empty d shell of Cs isn't projected on, so the other atoms' shares take in part of that weight.", "These states are calculated without spin–orbit coupling, which would split Cs 5p and Ir 5d.", "The remaining notes are on the crystal's structure and ground state.", "With spin–orbit coupling a gap in r²SCAN is usually too narrow, so it needn't be nearer the real one than the gap without.", "The magnetic orders were compared without spin–orbit coupling, which is strong on Ir, and can change which is lowest.", "r²SCAN can choose the wrong magnetic order, or give one to a crystal that really has none."], "caution": "The crystal's structure or ground state is in some doubt; see the notes after the results.", "values": {"filled_shells": {"Cs 5p": {"electrons_per_atom": 5.9, "centre_eV": -7.98, "lower_mark_eV": -8.1, "upper_mark_eV": -6.2}, "K 3p": {"electrons_per_atom": 6.0, "centre_eV": -13.5, "lower_mark_eV": -13.6, "upper_mark_eV": -13.4}, "Ir 5d": {"electrons_per_atom": 6.4, "centre_eV": -4.15, "lower_mark_eV": -6.1, "upper_mark_eV": -0.5}, "O 2p": {"electrons_per_atom": 4.9, "centre_eV": -2.79, "lower_mark_eV": -5.7, "upper_mark_eV": -0.9}}, "shares_within_0.3_eV_of_the_valence_band_top_percent": {"O 2p": 57, "Ir 5d": 40, "the rest": 3}, "shares_within_0.3_eV_of_the_conduction_band_bottom_percent": {"O 2p": 48, "Ir 5d": 44, "the rest": 8}, "shares_of_the_highest_filled_state_percent": {"O 2p": 58, "Ir 5d": 40, "the rest": 2}, "shares_of_the_lowest_empty_state_percent": {"Ir 5d": 45, "O 2p": 41, "the rest": 14}}, "structure": {"cell": {"a": 6.635, "c": 7.189}, "sites": [["Cs", "2a", 0, 0, 0], ["K", "4d", 0, 0.5, 0.25], ["Ir", "2b", 0, 0, 0.5], ["O", "8h", 0.3029, 0.3029, 0]], "relaxed_in": "r²SCAN", "starting_structure": "a calculated one from the Alexandria database"}, "ground_state": {"method": "r²SCAN", "program": "our DFT code", "energy_above_hull_meV_per_atom": 55, "magnetic_order": "antiferromagnetic"}, "notes_on_the_results": {"notes": ["The highest energy at which Cs 5p holds most of the states is −7.85 eV, and the next band begins 1.35 eV above that. The highest energy at which K 3p holds most of the states is −13.35 eV, and the next band begins 5.10 eV above that.", "The remaining notes are on the crystal's structure and ground state.", "Without a U, the gap in r²SCAN of a compound with moments on an open d shell can be several times too narrow."]}, "run_times": {"this_property": ["Our DFT code, r²SCAN single point with density of states (16 atoms, 100 k-points, 648-point k-mesh for the density of states, spin-polarised): 51 s on 16 vCPUs (Intel Xeon)."]}}